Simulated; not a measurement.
{"formula": "Na2FeO3", "space_group": "C2/m", "property": "magnetic ground state among collinear orders", "method": {"name": "r²SCAN+U (U = 2.5 eV on Fe)", "program": "dft", "known_error": "On oxides and halides with a U in our tests, it told rightly whether a magnet has a net moment or is an antiferromagnet in 158 of 184, missed measured ordered moments by 0.3 μB on average, and gave an order to 10 of 11 that really have none. Its competing phases and elements may have used any of our builds. Put on one zero, their energies agreed within 0.13 meV per atom in nine of ten, but about one magnetic run in fifty ended in another state."}, "notes": ["The moments are spins alone, and a site's is that within a sphere whose radius is about 0.4 of its atom's shortest bond.", "A label such as O2 counts that element's sites, in the structure's order.", "In our tests on oxides, the gap in r²SCAN with a U missed measured ones by 0.5 eV on average, and was about as often too wide as too narrow."], "caution": "Some of these results are doubtful; see the notes after them.", "structure": {"cell": {"a": 5.489, "b": 8.912, "c": 5.687, "beta": 111.25}, "sites": [["Na", "2a", 0, 0, 0], ["Na", "2d", 0, 0.5, 0.5], ["Na", "4g", 0, 0.3419, 0], ["Fe", "4h", 0, 0.1692, 0.5], ["O", "4i", 0.1831, 0, 0.701], ["O", "8j", 0.2712, 0.194, 0.2942]], "relaxed_in": "r²SCAN+U (U = 2.5 eV on Fe)", "starting_structure": "a calculated one from the Materials Project"}, "values": {"magnetic_order": "antiferromagnetic", "kind_of_order_is_decided_in_this_method": true, "net_moment_μB_per_formula_unit": 0.0, "site_moments_μB": {"Fe": [3.28, -3.28], "O2": [0.04, -0.04]}, "list_of_orders": [{"order": "an order that has the ground state's share of opposed spins among its nearest pairs (spins opposed in all of the Fe–Fe pairs at 3.02 Å, all at 3.10 Å, none at 5.49 Å and all at 5.53 Å)", "energy_meV_per_magnetic_atom": -69}, {"order": "spins opposed in all of the Fe–Fe pairs at 3.02 Å, all at 3.10 Å, none at 5.49 Å and none at 5.53 Å", "energy_meV_per_magnetic_atom": -69}, {"order": "spins opposed in none of the Fe–Fe pairs at 3.02 Å, all at 3.10 Å, none at 5.49 Å and none at 5.53 Å", "energy_meV_per_magnetic_atom": -43}, {"order": "spins opposed in all of the Fe–Fe pairs at 3.02 Å, none at 3.10 Å, none at 5.49 Å and none at 5.53 Å", "energy_meV_per_magnetic_atom": -29}, {"order": "parallel spins", "energy_meV_per_magnetic_atom": 0}]}, "ground_state": {"method": "r²SCAN+U", "program": "dft", "energy_above_hull_meV_per_atom": 23}, "notes_on_the_results": {"notes": ["By their coarse meshes of k-points, the list's energies can be several meV off.", "The crystal lies 23 meV per atom above another structure of this formula, one from our own calculations in space group C2/c.", "Spins are opposed in all of the Fe–Fe pairs at 3.02 Å and in all at 3.10 Å. The spins form alternating (110) layers, 1.5 to 2.9 Å apart.", "This is the lowest state found from 20 collinear starts and from another calculation's result. The list's distances and energies, per Fe, are from rougher runs with fewer k-points, on one structure close to the final one. With the two compared states relaxed and with the full k-points, this state lies 64 meV per Fe below parallel spins. The list leaves out further states.", "Parallel spins end 18.4 meV per Fe lower from a later start than from an earlier one, which may come from another structure, other moments or another filling of the orbitals.", "The electrons with a U may settle in several states, and this is the lowest that a search found in this cell.", "The search for the ground state also went on from the structure and moments of another calculation of this crystal, which had ended lower than its usual starts, and whose times aren't counted here. That calculation began from its own structure, in space group C2/m, which may have been a measured one."]}}